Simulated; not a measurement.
{"formula": "Mg6Sn2Si", "space_group": "Immm", "property": "Raman spectrum", "method": {"name": "harmonic modes at Γ, from force constants, Born charges and Raman tensors by perturbation theory in r²SCAN, with Placzek's formula for a powder's areas at 532 nm and 300 K, off resonance", "program": "The DFT code, with our own scripts for the modes, their symmetries and their areas", "known_error": "In our tests on 40 insulators, half of 110 measured Raman lines were met within 1.4%, and nine in ten within 7%."}, "notes": ["Strongest means of largest area. Widths aren't calculated, and a narrow line may stand taller.", "Only a few kinds of bond are examined in naming a mode's motion, so it may also stretch others.", "The values leave out spin–orbit coupling."], "caution": "Some of these results are doubtful; see the notes after them.", "values": {"lines_allowed_by_symmetry": 12, "strongest_line_cm-1": null, "strongest_line_percent_of_area": null, "strongest_line_efficiency_1e-9_per_cm_per_sr": null, "total_efficiency_1e-9_per_cm_per_sr": null, "lines": [{"frequency_cm-1": 78, "symmetry": "B2g", "area_percent_of_strongest": null, "kinetic_energy_and_motion": "Sn 85%"}, {"frequency_cm-1": 103, "symmetry": "B3g", "area_percent_of_strongest": null, "kinetic_energy_and_motion": "Sn 73%, Mg 27%"}, {"frequency_cm-1": 115, "symmetry": "Ag", "area_percent_of_strongest": null, "kinetic_energy_and_motion": "Sn 91%"}, {"frequency_cm-1": 157, "symmetry": "B1g", "area_percent_of_strongest": null, "kinetic_energy_and_motion": "Mg 100%; stretches Mg–Si"}, {"frequency_cm-1": 168, "symmetry": "B3g", "area_percent_of_strongest": null, "kinetic_energy_and_motion": "Mg 96%"}, {"frequency_cm-1": 194, "symmetry": "B3g", "area_percent_of_strongest": null, "kinetic_energy_and_motion": "Mg 77%, Sn 23%"}, {"frequency_cm-1": 222, "symmetry": "Ag", "area_percent_of_strongest": null, "kinetic_energy_and_motion": "Mg 93%"}, {"frequency_cm-1": 235, "symmetry": "B2g", "area_percent_of_strongest": null, "kinetic_energy_and_motion": "Mg 85%"}, {"frequency_cm-1": 238, "symmetry": "B1g", "area_percent_of_strongest": null, "kinetic_energy_and_motion": "Mg 100%"}, {"frequency_cm-1": 239, "symmetry": "B3g", "area_percent_of_strongest": null, "kinetic_energy_and_motion": "Mg 100%"}, {"frequency_cm-1": 240, "symmetry": "Ag", "area_percent_of_strongest": null, "kinetic_energy_and_motion": "Mg 100%"}, {"frequency_cm-1": 279, "symmetry": "Ag", "area_percent_of_strongest": null, "kinetic_energy_and_motion": "Mg 98%"}], "optical_modes_by_where_symmetry_allows_them": {"Raman": "4Ag + 2B1g + 2B2g + 4B3g", "infrared": "4B1u + 4B2u + 3B3u", "neither Raman nor infrared": "Au"}, "mean_electronic_permittivity": 14.49}, "structure": {"cell": {"a": 4.684, "b": 6.629, "c": 14.027}, "sites": [["Mg", "4g", 0, 0.2629, 0], ["Mg", "8l", 0, 0.2428, 0.3399], ["Sn", "4i", 0, 0, 0.1662], ["Si", "2c", 0.5, 0.5, 0]], "relaxed_in": "r²SCAN", "starting_structure": "a calculated one from the Materials Project"}, "ground_state": {"method": "r²SCAN", "program": "dft", "energy_above_hull_meV_per_atom": 11, "magnetic_order": "none"}, "notes_on_the_results": {"notes": ["In r²SCAN the crystal has almost no gap, so any laser would be in resonance.", "In r²SCAN the least direct gap is only 0.42 eV, under our limit of 0.7 eV, below which a response of third order depends strongly on the gap, and may not be converged. So the lines' areas are unsettled, and nothing that rests on them counts as a value.", "By the unsettled areas, the line of largest area, at 279 cm⁻¹ and of symmetry Ag, has an efficiency of 3814 × 10⁻⁹ per cm and steradian, and 66% of the area of all the lines. Together, they have 5775 × 10⁻⁹ per cm and steradian.", "In the vibration at 279 cm⁻¹, with the largest move of an atom taken as 0.1 Å, the first-order changes of length include +0.04 to +0.06 Å for Mg–Si (2.76 to 2.82 Å long, and changing most at 2.82) and −0.07 to +0.02 Å for Mg–Sn (2.90 to 2.92 Å long, and changing most at 2.91).", "For the three strongest lines by the unsettled areas, the sites with at least 15% of the kinetic energy are: Mg1 (62%) and Mg2 (35%) in the Ag line at 279 cm⁻¹; Mg2 (93%) in the Ag line at 222 cm⁻¹; Sn (91%) in the Ag line at 115 cm⁻¹. An element's sites are numbered in the structure's order.", "With a least direct gap of only 0.42 eV in r²SCAN, the Raman strengths are rough, and in our test a gap of 1.2 eV gave ZnO the wrong strongest line. They grow fast as a gap narrows, so any error in the gap shows in them, and a laser of 2.33 eV that is near the real gap, or above it, gives other strengths, by resonance.", "A separate calculation of its harmonic spectrum, by frozen waves, found no imaginary mode at its own wavevectors.", "The remaining notes are on the crystal's structure and ground state.", "In r²SCAN, a gap as narrow as this crystal's is often half the real one, or less."]}, "run_times": {"this_property": ["r²SCAN DFPT Γ-point phonons, permittivity and Born charges with their ground state (9 atoms, 200 k-points, further k-points of its own for the field's response): 74 s on 16 vCPUs (AMD EPYC).", "r²SCAN DFPT Raman tensors and χ⁽²⁾ with their ground state (9 atoms, 48 k-points, 1,296-point k-mesh for the density and further k-points of its own for the field's response): 8.3 min on 16 vCPUs (Intel Xeon).", "Together these used 2.5 vCPU-hours."]}}